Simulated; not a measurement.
{"formula": "RbCl", "space_group": "Fm-3m", "property": "the optical frequencies, with the atoms that move in each", "method": {"name": "lattice dynamics at Γ, starting from the crystal as relaxed in HSEsol", "program": "our DFT code", "run_in": "HSEsol", "as_run": ["Our DFT code calculated the vibrations at Γ by perturbation theory in HSEsol, for the relaxed crystal."], "in_general": "The harmonic frequencies at the zone centre of the primitive cell are calculated in the ground state's own method and magnetic order, for a metal or an insulator. They leave out the longitudinal shift, anharmonicity and the rest of the zone, so they can't show that a crystal is stable. Against 15 or more crystals' measurements, r²SCAN's and HSE06's highest frequency was typically 2 or 3% off, more if soft. Our DFT code gives the force constants, or VASP the forces on displaced atoms, from which our own scripts take them. The scripts impose the crystal's symmetry and the acoustic sum rule, and find the modes."}, "notes": ["Our DFT code calculated the vibrations at Γ by perturbation theory in HSEsol, for the relaxed crystal."], "structure": {"cell": {"a": 6.539}, "sites": [["Rb", "4a", 0, 0, 0], ["Cl", "4b", 0.5, 0.5, 0.5]], "relaxed_in": "HSEsol", "starting_structure": "a measured one from the Crystallography Open Database"}, "values": {"lowest_optical_vibration_at_Γ_in_cm⁻¹": 116, "highest_vibration_at_Γ_without_the_longitudinal_shift_in_cm⁻¹": 116}, "notes_on_the_results": {"notes": ["Optical vibrations at Γ in cm⁻¹: 116 (×3). Its kinetic energy is 71% Cl and 29% Rb. In a polar crystal these are the transverse frequencies.", "Each element's frequency in cm⁻¹, if one of its atoms moved in every primitive cell, all in step, with the other atoms held, as a root mean square over sites and directions: Rb 63 and Cl 97. The root mean square of all the frequencies at Γ, with the three acoustic ones as zero, is 82 cm⁻¹."]}, "run_times": {"this_calculation": ["Our DFT code, HSEsol DFPT Γ-point phonons with their ground state (2 atoms, 5×5×5 k-mesh): 12 s on 16 vCPUs (Intel Xeon)."]}}